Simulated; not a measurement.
{"formula": "La8In", "space_group": "C2/m", "property": "optical response and colour of a metal", "method": {"name": "r²SCAN", "program": "dft", "known_error": "In our tests on 21 metals, its reflectance near 633 nm missed the measured one by 4 percentage points in the median, but by 19 to 28 in copper, TiN and AuAl₂, and in an earlier test by 38 in VN."}, "notes": ["The spectrum is that of independent particles, without local fields or spin–orbit coupling. The free electrons' damping isn't calculated, but taken as 0.1 eV. The transitions between bands are smeared by 0.1 eV, and their lifetimes, which would smooth peaks and dips, are left out.", "A reflectance is a flat surface's at normal incidence, and the colour is that of its mirror reflection in daylight. They and ε are means over polarisations. The film is free-standing and has that mean ε, and the sunlight is AM1.5G. The sphere is far smaller than the wavelength, and a value for a range is a mean over photon energy.", "r²SCAN misplaces the f levels of La, so the transitions from or to them are unreliable.", "The lowest plasmon is taken as the first energy at which ε₁ rises through zero with an ε₂ under 2, or under 5 if that zero is sharp. The strongest peak of energy loss can lie far higher. Over 8 eV ε₁ often grazes zero, so the plasmon can be many eV wide, and another zero could have counted. Its energy hasn't been tested against measurement."], "structure": {"cell": {"a": 6.374, "b": 10.94, "c": 9.3, "beta": 103.97}, "sites": [["La", "4g", 0, 0.3366, 0], ["La", "4i", 0.1951, 0, 0.6811], ["La", "8j", 0.2332, 0.3476, 0.6743], ["In", "2a", 0, 0, 0]], "relaxed_in": "r²SCAN", "starting_structure": "a calculated one from the Alexandria database"}, "values": {"unscreened_plasma_energy_of_free_electrons_eV": 2.84, "least_unscreened_plasma_energy_over_polarisations_eV": 2.63, "polarisation_of_plasmon_and_onset": "in the direction in which the crystal conducts best", "lowest_plasmon_eV": 9.55, "interband_onset_eV": null, "reflectance_percent": {"450 nm": 69, "550 nm": 72, "633 nm": 70, "650 nm": 70}, "permittivity_at_633_nm": {"ε1": -15, "ε2": 25}, "interband_ε2": {"0.5 eV": 111, "0.75 eV": 69, "1 eV": 55, "1.25 eV": 43, "1.5 eV": 35, "2 eV": 24, "3 eV": 8.9, "5 eV": 3.8}, "plasmonic_quality_−ε1/ε2_at_633_nm": 0.62, "colour_CIELAB": {"L*": 88, "a*": -2, "b*": 2, "C*": 2}, "sunlight_absorbed_by_an_opaque_piece_percent": 29, "daylight_through_a_10_nm_film_percent": 19, "width_of_hyperbolic_range_eV": 0.0, "absorption_of_a_small_sphere_in_water_um2_per_um3": {"400 to 700 nm": 14, "700 to 1350 nm": 3.4}, "mean_interband_ε2_from_800_to_2500_nm": 58}, "ground_state": {"method": "r²SCAN", "program": "dft", "energy_above_hull_meV_per_atom": 35, "magnetic_order": "none"}, "notes_on_the_results": {"notes": ["The free electrons' plasma energy is 2.84 eV (3.0 at 8° from a, 2.9 along b and 2.6 nearly perpendicular to the ab plane). The plasmon is given for light polarised in the direction in which the crystal conducts best. With the transitions between bands, the lowest plasmon lies at 9.55 eV, where that polarisation's ε₁ rises through zero and ε₂, with the free electrons' part, is 0.54.", "For light polarised in the direction in which the crystal conducts best, the ε₂ of the transitions between bands is already over 1 at 0.3 eV, the lowest energy that is looked at, so no onset is given. A clear window, in which it stays under 1 just above the plasmon, is looked for only where the plasmon lies under 5 eV.", "At 633 nm, depending on the polarisation, the reflectance runs from 69 to 72%, a contrast of 3 points.", "The absorption of a small sphere of it in water has no strong, clear peak between 0.5 and 5 eV, but rises to 140 μm² per μm³ by 5 eV. The sphere's plasmon needs ε₁ near −3.5 and a small ε₂."]}, "run_times": {"this_property": ["r²SCAN single point with independent-particle optics (9 atoms, 192 k-points, 233 bands, k·p interpolation between the k-points): 6.5 min on 4 vCPUs (AMD EPYC)."]}}